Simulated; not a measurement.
{"material": "amorphous SiO₂/largely crystalline HfO₂ with an oxide layer of 75% Ti and 25% Tb", "family": "dipole layers between amorphous silica and largely crystalline hafnia", "design": {"dopant": "Tb", "codopant": "Ti", "share": 75}, "added_cations_1e14_per_cm2": {"Tb": 1.81, "Ti": 5.44}, "method": "Learned potentials made this structure. NEP89 quenched the two films, and PET-MAD relaxed them, and then, with every mass set to 25 u, melted the middle of the stack at 5000 K, held it at 3200 K for 4.5 ps, cooled it to 1400 K in 9 ps and then to 100 K, and relaxed it. r²SCAN in our DFT code at 500 eV (PAW, Γ point, dipole correction) then relaxed it for up to 12 steps, towards 0.12 eV/Å. Atoms tagged 0 stayed where the potentials put them, and those tagged 2 moved as one body. The undoped stacks' and crystalline oxides' values were calculated beforehand in our DFT code, with the same PAW files. A threshold shift is the vacuum step of a blank, which is the same stack with a layer of HfO₂, less this stack's. The learned potential is poor for open 4f shells, so it melted Y in place of Tb, and only the DFT relaxation tells the two apart. There Tb is trivalent, with its 4f electrons held in the core, so their levels are left out of the gap.", "check_against_measurements": "This method missed its check: for six elements, differences between mean shifts were 0.32 V off, where 0.25 was allowed and predicting no change gives 0.44. That supports a large change's direction, and not its size. The other quantities are unchecked. No measured shift was compared for Tb. Measured with Ti alone, in other stacks: about +0.25 V for 1 nm of its oxide (Maeng et al., Applied Physics Letters 96, 082905, 2010).", "limits": "There is no silicon channel, gate metal or fixed charge, and the layer was put at the interface by hand. The potentials have no explicit long-range electrostatics. PET-MAD's energies favour large dipoles more than r²SCAN's do, so it probably exaggerates differences between layers. The slab's free faces can set its gap. The melt's height is fixed by an assumed volume for each oxide, which the added thickness mostly repeats.", "note": "This is one small glass. Its step scatters from glass to glass by 0.6 to 1.2 V, depending on the layer, so only the mean of many is a prediction. A state's shares are as our DFT code divides it among the atoms, and another division would give other shares.", "caution": "Some of these results are doubtful; see the notes after them.", "zero_of_the_shifts": "The blank only adds HfO₂ to HfO₂, which should shift nothing, yet its vacuum step lies 0.26 ± 0.05 V from that of the stack with no layer, for an unknown cause. So the zero of these shifts is unsure by about that much, and those from the blank were mostly more negative than the measured ones. This layer's mean shift is negative from the blank and positive from the stack with no layer, so the calculation doesn't show which way it moves a threshold.", "threshold_shift_of_all_cells_V": {"mean": -0.127, "standard_error": 0.06, "cells": 128, "mean_from_the_stack_with_no_layer": 0.138}, "r2SCAN": {"vacuum_step_hafnia_less_silica_eV": -2.073, "slab_gap_eV": 3.179, "highest_filled_state_shares": {"Si": 0.03, "O": 0.95, "Hf": 0.01, "Tb": 0.0, "Ti": 0.01}, "lowest_empty_state_shares": {"Si": 0.0, "O": 0.2, "Hf": 0.05, "Tb": 0.0, "Ti": 0.75}, "threshold_shift_V": 0.278, "largest_force_left_eV_per_angstrom": 1.402, "dopants": {"Tb": {"effective_coordination_number": 5.31, "oxygen_bond_angstrom": 2.298, "share_of_its_oxygens_on_Si": 0.22, "share_of_its_oxygens_on_Hf": 0.56}, "Ti": {"effective_coordination_number": 4.52, "oxygen_bond_angstrom": 1.869, "share_of_its_oxygens_on_Si": 0.22, "share_of_its_oxygens_on_Hf": 0.52}}, "Si_O_Si_bridges": 44, "oxygens_on_one_Si": 8, "O_O_bonds": 0}, "structure_from_the_learned_potentials": {"cell_angstrom": [10.5, 10.5, 29.0], "elements": "Si O O Si O O Si O O O O O O O O O O O Si Si O Si O O O O Si Si O O Si O O Si Si O Si O Si Si O O O O Si Si O O O O O O O Si Si O O O Si Si Si O O Si O O O Si O O O Si O O O O Hf O O O O Hf O O O O Hf O O O O O O Hf O Hf O O Hf O O O O Hf Hf Hf Hf Hf O Hf Hf Hf Hf O Hf Hf Hf O Hf O O O O Hf O Hf O O O O O O O O O O Hf O O Hf O Hf O O Tb Ti O O Tb O O O O Ti O O O Ti O O O Ti Ti O Ti O O", "tags": "00100110100011011001000010011011101100100111100001101101110010010111010111121121111211222212122221221222112121112122112211122111221212221122211211111111111111111111111", "positions_angstrom": [[9.808, 4.388, 6.055], [6.827, 3.411, 7.849], [2.524, 5.353, 16.304], [0.954, 9.727, 6.503], [6.502, 7.398, 5.507], [4.61, 7.061, 10.159], [2.932, 4.42, 9.129], [2.878, 5.903, 8.411], [8.492, 7.88, 9.8], [0.759, 0.532, 5.517], [5.803, 4.938, 6.059], [9.678, 7.114, 7.51], [1.622, 5.128, 13.15], [4.183, 1.173, 11.855], [9.866, 4.404, 7.67], [2.651, 8.152, 8.863], [8.21, 2.688, 10.917], [4.779, 7.23, 7.344], [6.358, 0.833, 6.491], [9.423, 9.167, 10.336], [8.28, 4.0, 5.661], [10.03, 7.358, 5.947], [0.396, 3.266, 5.562], [7.738, 0.859, 7.389], [5.932, 4.459, 10.392], [0.888, 8.255, 5.821], [6.811, 3.658, 6.252], [1.407, 7.538, 9.764], [3.846, 9.366, 10.978], [4.859, 0.7, 7.207], [0.274, 4.636, 8.971], [4.172, 7.518, 12.842], [6.847, 0.551, 12.126], [3.263, 0.778, 7.641], [5.806, 3.386, 9.15], [2.694, 4.383, 10.729], [3.914, 7.117, 8.687], [10.159, 9.804, 7.525], [6.884, 1.893, 11.262], [6.037, 6.415, 6.702], [4.265, 3.652, 8.668], [10.224, 3.94, 10.28], [6.03, 1.933, 9.866], [1.59, 3.803, 8.526], [2.645, 4.191, 12.363], [0.844, 1.93, 6.367], [7.196, 6.24, 7.86], [6.655, 10.052, 5.51], [10.175, 5.834, 5.381], [1.771, 0.402, 11.581], [9.398, 4.392, 12.723], [2.39, 1.992, 6.93], [2.15, 7.32, 11.215], [3.22, 0.337, 10.839], [7.415, 8.677, 5.904], [0.416, 8.779, 9.842], [0.576, 6.177, 9.422], [3.196, 0.842, 9.288], [9.21, 0.554, 8.036], [8.287, 7.394, 8.279], [1.176, 1.422, 12.726], [6.299, 2.237, 5.646], [8.869, 8.301, 5.259], [3.701, 7.81, 11.339], [10.222, 1.77, 7.567], [6.139, 2.863, 12.429], [9.459, 9.265, 11.916], [5.698, 4.416, 12.026], [7.6, 8.695, 7.546], [8.991, 0.086, 9.59], [2.43, 9.941, 7.171], [9.545, 3.3, 11.569], [9.769, 5.461, 20.105], [5.705, 6.795, 15.049], [6.011, 3.408, 16.51], [6.249, 9.082, 23.729], [6.326, 4.344, 18.198], [5.241, 8.384, 19.226], [2.751, 9.085, 23.731], [8.138, 5.255, 18.214], [1.084, 3.096, 18.33], [9.629, 9.397, 18.444], [0.642, 5.498, 18.067], [4.496, 6.68, 21.727], [0.456, 8.117, 17.712], [9.008, 10.08, 15.407], [4.494, 2.682, 23.303], [9.747, 6.644, 23.688], [0.998, 9.404, 21.918], [2.748, 3.83, 23.741], [6.288, 9.151, 16.223], [6.245, 1.389, 23.674], [4.218, 4.516, 12.669], [2.748, 0.019, 22.198], [0.99, 1.434, 21.718], [6.25, 0.02, 22.201], [4.494, 1.429, 21.717], [9.759, 2.824, 20.03], [9.749, 0.024, 22.204], [9.749, 9.087, 23.736], [9.802, 8.03, 19.979], [4.499, 9.402, 21.912], [7.998, 1.433, 21.722], [4.499, 7.936, 23.308], [0.912, 1.467, 19.514], [8.076, 1.657, 19.541], [0.995, 2.682, 23.308], [2.607, 4.542, 18.082], [6.242, 3.83, 23.731], [0.912, 6.855, 19.516], [8.139, 6.7, 19.641], [10.439, 5.042, 14.286], [8.001, 7.936, 23.308], [6.287, 5.745, 20.036], [6.246, 5.27, 22.207], [2.746, 5.271, 22.213], [4.356, 6.725, 19.584], [6.373, 2.827, 19.499], [0.998, 7.938, 23.313], [9.746, 1.391, 23.678], [5.364, 9.737, 13.888], [2.74, 0.607, 19.965], [8.56, 5.698, 14.94], [9.748, 5.274, 22.214], [8.001, 6.682, 21.726], [1.781, 7.171, 16.406], [8.06, 0.265, 18.06], [6.853, 1.135, 14.941], [7.998, 4.156, 21.921], [8.002, 9.405, 21.916], [7.88, 8.24, 13.909], [2.748, 6.643, 23.684], [3.759, 2.974, 18.595], [2.744, 1.388, 23.669], [0.997, 4.157, 21.926], [6.251, 6.64, 23.678], [6.336, 9.594, 18.176], [0.039, 3.48, 15.412], [4.493, 4.153, 21.916], [7.996, 2.684, 23.308], [9.745, 3.833, 23.74], [4.563, 1.498, 19.536], [2.623, 5.411, 20.079], [0.994, 6.685, 21.73], [9.987, 1.547, 16.0], [4.603, 8.114, 14.502], [5.118, 0.744, 17.673], [2.21, 2.673, 12.81], [10.183, 9.012, 13.846], [0.76, 0.591, 14.082], [4.372, 1.788, 14.712], [0.473, 7.109, 14.884], [7.885, 8.214, 18.348], [7.254, 9.738, 14.854], [2.679, 7.319, 18.534], [0.373, 0.497, 17.812], [10.285, 2.0, 12.158], [7.25, 6.469, 14.109], [6.654, 5.526, 12.661], [9.752, 0.228, 20.074], [6.309, 0.292, 20.032], [9.835, 4.053, 18.6], [5.523, 1.761, 16.039], [3.148, 8.287, 15.538], [5.311, 1.005, 13.238], [4.626, 5.415, 18.104], [8.736, 2.787, 17.798]]}, "structure_after_r2SCAN": {"cell_angstrom": [10.5, 10.5, 29.0], "elements": "Si O O Si O O Si O O O O O O O O O O O Si Si O Si O O O O Si Si O O Si O O Si Si O Si O Si Si O O O O Si Si O O O O O O O Si Si O O O Si Si Si O O Si O O O Si O O O Si O O O O Hf O O O O Hf O O O O Hf O O O O O O Hf O Hf O O Hf O O O O Hf Hf Hf Hf Hf O Hf Hf Hf Hf O Hf Hf Hf O Hf O O O O Hf O Hf O O O O O O O O O O Hf O O Hf O Hf O O Tb Ti O O Tb O O O O Ti O O O Ti O O O Ti Ti O Ti O O", "tags": "00100110100011011001000010011011101100100111100001101101110010010111010111121121111211222212122221221222112121112122112211122111221212221122211211111111111111111111111", "positions_angstrom": [[9.808, 4.388, 6.055], [6.827, 3.411, 7.849], [3.044, 5.489, 15.801], [0.954, 9.727, 6.503], [6.502, 7.398, 5.507], [4.657, 6.987, 10.121], [2.943, 4.438, 9.161], [2.878, 5.903, 8.411], [8.542, 7.901, 9.796], [0.759, 0.532, 5.517], [5.803, 4.938, 6.059], [9.678, 7.114, 7.51], [1.776, 5.076, 13.167], [4.34, 1.212, 11.708], [9.866, 4.404, 7.67], [2.717, 8.201, 8.89], [8.407, 2.66, 10.812], [4.779, 7.23, 7.344], [6.358, 0.833, 6.491], [9.445, 9.205, 10.323], [8.28, 4.0, 5.661], [10.03, 7.358, 5.947], [0.396, 3.266, 5.562], [7.738, 0.859, 7.389], [5.992, 4.441, 10.355], [0.888, 8.255, 5.821], [6.811, 3.658, 6.252], [1.466, 7.642, 9.798], [4.092, 9.341, 10.919], [4.859, 0.7, 7.207], [0.252, 4.775, 8.982], [4.447, 7.472, 12.75], [7.062, 0.519, 11.97], [3.263, 0.778, 7.641], [5.813, 3.38, 9.125], [2.82, 4.451, 10.769], [3.914, 7.117, 8.687], [10.159, 9.804, 7.525], [7.086, 1.869, 11.118], [6.037, 6.415, 6.702], [4.265, 3.652, 8.668], [10.078, 4.414, 10.385], [6.135, 1.927, 9.798], [1.538, 3.821, 8.692], [2.829, 4.174, 12.378], [0.844, 1.93, 6.367], [7.196, 6.24, 7.86], [6.655, 10.052, 5.51], [10.175, 5.834, 5.381], [2.008, 0.288, 11.658], [9.697, 3.893, 13.015], [2.39, 1.992, 6.93], [2.238, 7.456, 11.259], [3.386, 0.271, 10.799], [7.415, 8.677, 5.904], [0.469, 8.877, 9.871], [0.656, 6.32, 9.356], [3.224, 0.814, 9.287], [9.21, 0.554, 8.036], [8.287, 7.394, 8.279], [1.333, 1.46, 12.558], [6.299, 2.237, 5.646], [8.869, 8.301, 5.259], [3.849, 7.798, 11.307], [10.222, 1.77, 7.567], [6.352, 2.81, 12.327], [9.53, 9.355, 11.903], [5.859, 4.365, 11.986], [7.6, 8.695, 7.546], [8.972, 0.104, 9.586], [2.43, 9.941, 7.171], [9.729, 3.273, 11.492], [10.43, 5.733, 19.637], [5.886, 6.757, 14.992], [6.511, 3.692, 16.027], [6.849, 9.392, 23.282], [7.127, 4.536, 17.7], [5.686, 8.672, 18.857], [3.351, 9.395, 23.284], [8.832, 5.685, 17.687], [1.703, 3.542, 18.087], [10.196, 9.704, 17.994], [1.195, 5.896, 17.528], [5.096, 6.989, 21.279], [1.176, 8.539, 17.365], [9.345, 9.799, 15.288], [5.094, 2.991, 22.856], [10.347, 6.953, 23.24], [1.598, 9.714, 21.47], [3.347, 4.14, 23.293], [6.599, 9.124, 15.945], [6.845, 1.698, 23.226], [4.409, 4.46, 12.689], [3.348, 0.329, 21.75], [1.59, 1.743, 21.271], [6.85, 0.33, 21.754], [5.093, 1.739, 21.27], [10.268, 3.06, 19.365], [10.349, 0.333, 21.756], [10.349, 9.397, 23.288], [10.418, 8.304, 19.521], [5.098, 9.712, 21.464], [8.598, 1.742, 21.274], [5.099, 8.245, 22.86], [1.444, 1.79, 19.022], [8.555, 1.942, 19.121], [1.595, 2.991, 22.86], [3.261, 4.825, 17.618], [6.842, 4.14, 23.283], [1.528, 7.127, 19.088], [8.796, 6.992, 19.214], [10.662, 5.041, 14.387], [8.6, 8.246, 22.861], [6.955, 6.015, 19.582], [6.846, 5.58, 21.759], [3.346, 5.581, 21.766], [5.011, 6.881, 19.114], [6.826, 3.124, 19.129], [1.598, 8.247, 22.865], [10.346, 1.701, 23.231], [5.664, 9.788, 13.723], [3.277, 0.884, 19.529], [8.792, 5.722, 14.805], [10.348, 5.583, 21.767], [8.601, 6.991, 21.278], [2.189, 7.263, 16.043], [8.59, 0.596, 17.557], [7.5, 1.196, 14.886], [8.598, 4.465, 21.473], [8.602, 9.714, 21.468], [7.997, 8.138, 13.667], [3.348, 6.952, 23.237], [4.251, 3.113, 17.994], [3.344, 1.698, 23.221], [1.597, 4.467, 21.478], [6.851, 6.95, 23.231], [6.858, 9.8, 17.824], [0.162, 3.809, 15.987], [5.093, 4.462, 21.468], [8.596, 2.994, 22.86], [10.345, 4.142, 23.293], [5.089, 1.791, 19.089], [3.253, 5.707, 19.669], [1.594, 6.994, 21.283], [9.604, 1.658, 15.712], [4.92, 8.177, 14.356], [5.695, 0.956, 17.294], [2.42, 2.644, 12.805], [10.602, 9.054, 13.651], [0.652, 0.827, 13.9], [4.832, 1.871, 14.506], [0.696, 7.091, 14.691], [8.451, 8.545, 17.998], [7.596, 9.671, 14.581], [3.339, 7.324, 17.938], [0.678, 0.993, 17.294], [10.691, 1.999, 11.564], [7.39, 6.418, 14.022], [6.901, 5.42, 12.575], [10.32, 0.488, 19.635], [6.889, 0.558, 19.607], [10.397, 4.344, 17.891], [6.073, 2.002, 15.755], [3.344, 8.586, 15.105], [5.511, 0.996, 13.024], [5.316, 5.496, 17.711], [8.732, 3.208, 17.449]]}, "notes_on_the_results": {"known_limit": "Where our DFT code holds a lanthanide's 4f shell in the core, it uses pslibrary's PAW files with an added f projector. That projector was set by agreement with VASP, so a repeat in VASP isn't wholly independent. "}, "run_times": ["melt and quench of 2 cells with the learned potential PET-MAD, 64 runs (167 atoms): 2,082 to 5,155 s each on 4 vCPUs (AMD EPYC, Intel Xeon).", "r²SCAN relaxation in our DFT code, 128 runs (167 atoms): 120 to 1,335 s each on 16 vCPUs (AMD EPYC, Intel Xeon).", "HSE06 single point in our DFT code, 4 runs (167 atoms): 457 to 1,070 s each on 16 vCPUs (AMD EPYC, Intel Xeon)."]}